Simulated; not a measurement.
{"material": "amorphous SiO₂/largely crystalline HfO₂ with an oxide layer of Sr, at 10.9×10¹⁴ cations/cm²", "family": "thinner and thicker dipole layers between amorphous silica and largely crystalline hafnia", "design": {"dopant": "Sr", "codopant": null, "share": 50, "cations": 12}, "added_cations_1e14_per_cm2": {"Sr": 10.88}, "method": "Learned potentials made this structure. NEP89 quenched the two films, and PET-MAD relaxed them, and then, with every mass set to 25 u, melted the middle of the stack at 5000 K, held it at 3200 K for 4.5 ps, cooled it to 1400 K in 9 ps and then to 100 K, and relaxed it. r²SCAN at 500 eV (PAW, Γ point, dipole correction) then relaxed it for up to 12 steps, towards 0.12 eV/Å. Atoms tagged 0 stayed where the potentials put them, and those tagged 2 moved as one body. The undoped stacks' and crystalline oxides' values were calculated beforehand in the DFT code, with the same PAW files. A threshold shift is the vacuum step of a blank, which is the same stack with a layer of HfO₂, less this stack's. The blank's layer has as many cations as this one. What HSE06 adds to the blank is taken from a blank with eight. No cell was tested for whether bonds still join the silica to the hafnia.", "check_against_measurements": "At this dose the method failed its check. With La, Al and Y, mean shifts from the blank were 0.37 V off, where predicting no shift gives 0.29, though the three came out in the measured order. From the stack with no layer, which wasn't the check's zero, they were 0.20 V off. The measured values were interpolated or scaled from other doses, and the other elements and quantities are unchecked at this one. Measured with Sr alone, in other stacks: the most negative of five caps of unknown dose (Kirsch et al., Applied Physics Letters, 2008), whose shifts were 0.25 to 0.6 V in size (Sivasubramani et al., VLSI Symposium 2007).", "limits": "There is no silicon channel, gate metal or fixed charge, and the layer was put at the interface by hand. The potentials have no explicit long-range electrostatics. PET-MAD's energies favour large dipoles more than r²SCAN's do, so it probably exaggerates differences between layers. The slab's free faces can set its gap. The melt's height is fixed by an assumed volume for each oxide, which the added thickness mostly repeats.", "note": "This is one small glass. Its step scatters from glass to glass by 0.6 to 1.2 V, depending on the layer, so only the mean of many is a prediction. A state's shares are as the DFT code divides it among the atoms, and another division would give other shares.", "zero_of_the_shifts": "The blank only adds HfO₂ to HfO₂, which should shift nothing, yet its vacuum step lies 0.41 ± 0.05 V from that of the stack with no layer, for an unknown cause. So the zero of these shifts is unsure by about that much, and those from the blank were mostly more negative than the measured ones.", "threshold_shift_of_all_cells_V": {"mean": -1.608, "standard_error": 0.092, "cells": 128, "mean_from_the_stack_with_no_layer": -1.198}, "r2SCAN": {"vacuum_step_hafnia_less_silica_eV": 0.468, "slab_gap_eV": 3.263, "highest_filled_state_shares": {"Si": 0.0, "O": 0.92, "Hf": 0.01, "Sr": 0.07}, "lowest_empty_state_shares": {"Si": 0.2, "O": 0.67, "Hf": 0.0, "Sr": 0.12}, "threshold_shift_V": -1.833, "largest_force_left_eV_per_angstrom": 0.11, "dopants": {"Sr": {"effective_coordination_number": 5.1, "oxygen_bond_angstrom": 2.52, "share_of_its_oxygens_on_Si": 0.4, "share_of_its_oxygens_on_Hf": 0.66}}, "Si_O_Si_bridges": 42, "oxygens_on_one_Si": 12, "O_O_bonds": 0}, "structure_from_the_learned_potentials": {"cell_angstrom": [10.5, 10.5, 31.0], "elements": "Si O O O O Si Si O O O Si O Si O O Si Si O Si Si O O O O O O O Si O O Si O O O O O O O Si O Si Si O O Si O Si O O O O Si O O O O Si O O O Si O O Si O O Si O O Si Si Si O O O O Hf O O Hf Hf O O O O O Hf O O O O O Hf O O O Hf O O O O O O Hf O O Hf Hf Hf O O O O O Hf O O Hf Hf Hf O O Hf O O Hf O O O O Hf Hf O O Hf O Hf O Hf Hf O Hf Hf O O O Sr O Sr O Sr O O Sr Sr Sr O O Sr Sr Sr O Sr Sr O Sr O O", "tags": "111110100100100011010101010011010011110010011010100100100001111001011011112111211211121112121122212211112122121221111112222221212122112222122222111111111111111111111111", "positions_angstrom": [[9.131, 1.356, 16.387], [5.273, 8.897, 12.896], [3.836, 0.221, 11.706], [7.585, 2.36, 11.261], [10.392, 2.339, 15.823], [1.683, 9.349, 6.172], [9.173, 6.865, 9.873], [3.358, 4.165, 8.768], [4.925, 0.256, 5.929], [8.605, 8.21, 10.565], [9.61, 0.079, 6.356], [5.833, 0.377, 8.396], [5.619, 5.47, 13.386], [0.012, 7.313, 9.048], [5.95, 8.423, 5.6], [5.747, 9.278, 8.666], [8.719, 1.92, 10.23], [0.212, 2.322, 21.253], [7.364, 8.308, 6.444], [1.148, 3.372, 16.035], [2.105, 6.207, 8.015], [8.837, 9.706, 12.862], [8.967, 1.576, 6.178], [0.898, 4.923, 16.344], [4.511, 8.769, 7.721], [5.357, 9.026, 10.204], [7.072, 8.589, 8.027], [4.584, 9.181, 6.127], [0.299, 3.993, 12.486], [6.147, 6.681, 14.321], [1.116, 0.447, 8.477], [5.569, 3.976, 14.043], [8.209, 4.13, 6.868], [3.106, 8.949, 5.449], [9.258, 0.377, 10.509], [1.598, 6.525, 12.325], [1.869, 3.179, 14.47], [8.238, 1.223, 15.04], [8.014, 2.541, 7.1], [8.266, 6.064, 8.769], [9.339, 9.454, 11.384], [0.682, 6.831, 7.644], [0.907, 7.991, 6.565], [1.748, 1.731, 12.224], [4.479, 9.201, 11.596], [1.533, 2.036, 8.462], [1.698, 3.239, 12.881], [8.243, 2.182, 8.672], [1.322, 4.886, 10.09], [2.145, 10.183, 7.484], [6.48, 2.259, 6.692], [2.615, 0.983, 11.033], [10.131, 0.107, 7.914], [10.202, 5.732, 6.988], [2.875, 4.114, 12.189], [7.892, 6.78, 6.275], [8.597, 5.654, 7.219], [3.987, 2.076, 7.502], [8.492, 9.428, 6.036], [9.507, 5.694, 10.973], [3.018, 5.75, 12.069], [3.605, 6.013, 10.535], [9.956, 3.021, 10.304], [5.31, 1.259, 7.133], [0.48, 10.253, 5.478], [3.481, 2.101, 10.183], [3.064, 2.584, 8.7], [1.635, 0.16, 10.024], [3.045, 8.39, 11.45], [2.675, 5.5, 9.335], [1.668, 8.209, 12.288], [0.001, 4.414, 10.898], [4.645, 2.145, 17.9], [4.111, 4.788, 19.329], [2.079, 9.308, 23.738], [0.195, 5.131, 21.895], [9.357, 8.349, 17.424], [9.84, 10.387, 16.703], [9.078, 9.308, 23.736], [3.121, 2.919, 18.865], [1.966, 4.917, 20.964], [3.83, 8.982, 25.55], [8.524, 8.017, 15.626], [3.852, 0.167, 21.863], [5.366, 2.882, 20.623], [2.075, 1.335, 23.536], [8.494, 5.991, 19.657], [2.037, 6.813, 20.208], [2.319, 1.03, 19.38], [5.578, 4.056, 23.736], [7.118, 10.043, 21.895], [9.079, 4.06, 23.739], [5.023, 6.439, 18.212], [8.481, 5.118, 15.059], [3.828, 1.289, 25.49], [0.327, 6.541, 25.501], [3.83, 10.421, 24.02], [8.436, 9.37, 18.959], [7.329, 6.54, 25.496], [2.08, 4.06, 23.734], [1.511, 4.454, 19.036], [5.252, 7.903, 19.766], [7.777, 1.96, 21.023], [5.865, 1.111, 21.345], [0.331, 3.73, 25.549], [9.003, 4.1, 19.764], [5.578, 7.835, 25.126], [0.328, 10.423, 24.02], [5.483, 4.738, 21.078], [7.327, 3.73, 25.551], [6.503, 5.521, 19.542], [0.328, 8.983, 25.549], [9.076, 1.336, 23.539], [3.793, 5.45, 21.938], [7.195, 6.294, 15.996], [2.291, 2.739, 16.948], [2.772, 3.051, 20.982], [9.047, 3.342, 21.601], [6.961, 8.931, 20.216], [9.078, 7.836, 25.127], [9.08, 6.587, 23.542], [3.83, 6.54, 25.498], [5.578, 2.584, 25.126], [5.576, 1.335, 23.54], [0.328, 1.29, 25.492], [1.959, 1.194, 21.363], [7.327, 8.981, 25.55], [5.885, 0.127, 19.659], [5.576, 6.583, 23.542], [8.158, 6.652, 17.801], [9.078, 2.584, 25.125], [2.078, 7.837, 25.13], [0.614, 10.201, 21.782], [8.081, 7.429, 20.954], [0.329, 5.175, 24.027], [5.579, 9.306, 23.734], [3.829, 5.173, 24.025], [7.329, 1.289, 25.497], [1.412, 6.33, 18.17], [7.329, 5.172, 24.024], [2.077, 6.587, 23.545], [2.079, 2.585, 25.122], [7.33, 10.423, 24.023], [3.828, 3.731, 25.55], [4.049, 6.12, 13.214], [0.399, 8.875, 11.528], [4.363, 2.312, 15.528], [1.684, 8.645, 13.824], [4.29, 10.156, 17.968], [6.327, 5.295, 11.964], [6.908, 9.602, 14.512], [8.502, 1.937, 17.7], [0.596, 7.651, 16.768], [4.03, 8.129, 15.047], [10.369, 7.842, 21.622], [10.404, 6.464, 14.728], [5.754, 7.758, 16.858], [7.375, 4.755, 21.932], [0.12, 10.386, 14.353], [7.947, 3.31, 13.67], [6.717, 3.201, 18.447], [4.665, 10.428, 15.62], [9.645, 0.901, 19.544], [5.677, 3.616, 10.629], [3.188, 6.964, 17.534], [3.63, 7.988, 21.605], [5.905, 5.068, 16.956], [10.203, 7.094, 19.133]]}, "structure_after_r2SCAN": {"cell_angstrom": [10.5, 10.5, 31.0], "elements": "Si O O O O Si Si O O O Si O Si O O Si Si O Si Si O O O O O O O Si O O Si O O O O O O O Si O Si Si O O Si O Si O O O O Si O O O O Si O O O Si O O Si O O Si O O Si Si Si O O O O Hf O O Hf Hf O O O O O Hf O O O O O Hf O O O Hf O O O O O O Hf O O Hf Hf Hf O O O O O Hf O O Hf Hf Hf O O Hf O O Hf O O O O Hf Hf O O Hf O Hf O Hf Hf O Hf Hf O O O Sr O Sr O Sr O O Sr Sr Sr O O Sr Sr Sr O Sr Sr O Sr O O", "tags": "111110100100100011010101010011010011110010011010100100100001111001011011112111211211121112121122212211112122121221111112222221212122112222122222111111111111111111111111", "positions_angstrom": [[9.633, 1.351, 16.455], [5.272, 8.876, 12.92], [3.917, 0.247, 11.7], [7.709, 2.294, 11.344], [10.737, 2.45, 15.813], [1.683, 9.349, 6.172], [9.174, 6.844, 9.877], [3.358, 4.165, 8.768], [4.925, 0.256, 5.929], [8.632, 8.208, 10.541], [9.61, 0.079, 6.356], [5.833, 0.377, 8.396], [5.819, 5.534, 13.186], [0.012, 7.313, 9.048], [5.95, 8.423, 5.6], [5.747, 9.278, 8.666], [8.767, 1.915, 10.221], [0.916, 2.4, 21.116], [7.364, 8.308, 6.444], [1.536, 3.41, 16.015], [2.105, 6.207, 8.015], [8.688, 9.812, 12.738], [8.967, 1.576, 6.178], [1.332, 4.962, 16.368], [4.511, 8.769, 7.721], [5.408, 9.04, 10.212], [7.072, 8.589, 8.027], [4.584, 9.181, 6.127], [0.422, 3.993, 12.476], [6.454, 6.63, 14.174], [1.116, 0.447, 8.477], [5.855, 3.947, 13.693], [8.209, 4.13, 6.868], [3.106, 8.949, 5.449], [9.345, 0.371, 10.423], [1.723, 6.526, 12.288], [2.152, 3.312, 14.408], [8.613, 1.165, 15.189], [8.014, 2.541, 7.1], [8.266, 6.064, 8.769], [9.324, 9.476, 11.339], [0.682, 6.831, 7.644], [0.907, 7.991, 6.565], [1.843, 1.753, 12.211], [4.524, 9.205, 11.599], [1.533, 2.036, 8.462], [1.849, 3.266, 12.841], [8.243, 2.182, 8.672], [1.327, 4.884, 10.067], [2.145, 10.183, 7.484], [6.48, 2.259, 6.692], [2.657, 0.958, 11.022], [10.131, 0.107, 7.914], [10.202, 5.732, 6.988], [3.005, 4.13, 12.083], [7.892, 6.78, 6.275], [8.597, 5.654, 7.219], [3.987, 2.076, 7.502], [8.492, 9.428, 6.036], [9.542, 5.684, 10.98], [3.168, 5.778, 12.032], [3.618, 6.091, 10.48], [9.995, 3.023, 10.301], [5.31, 1.259, 7.133], [0.48, 10.253, 5.478], [3.502, 2.063, 10.154], [3.064, 2.584, 8.7], [1.658, 0.138, 10.022], [3.062, 8.464, 11.342], [2.675, 5.5, 9.335], [1.751, 8.211, 12.252], [0.04, 4.41, 10.902], [5.2, 2.304, 17.707], [4.721, 4.909, 19.244], [2.858, 9.441, 23.63], [0.975, 5.228, 21.789], [9.931, 8.396, 17.281], [10.421, 10.414, 16.676], [9.857, 9.441, 23.628], [3.678, 3.022, 18.733], [2.746, 5.052, 20.846], [4.609, 9.115, 25.443], [9.083, 8.141, 15.414], [4.604, 0.294, 21.754], [6.098, 3.051, 20.552], [2.854, 1.468, 23.428], [9.097, 6.119, 19.474], [2.66, 6.947, 20.067], [3.069, 1.102, 19.28], [6.357, 4.19, 23.628], [7.902, 10.193, 21.744], [9.858, 4.193, 23.632], [5.575, 6.519, 18.102], [8.876, 5.163, 14.835], [4.607, 1.422, 25.383], [1.106, 6.674, 25.393], [4.609, 10.554, 23.912], [8.936, 9.361, 18.784], [8.108, 6.673, 25.388], [2.859, 4.193, 23.627], [2.168, 4.561, 18.943], [5.813, 8.039, 19.612], [8.496, 2.165, 21.001], [6.611, 1.275, 21.263], [1.11, 3.863, 25.442], [9.73, 4.298, 19.645], [6.357, 7.969, 25.018], [1.107, 10.556, 23.913], [6.244, 4.897, 21.005], [8.106, 3.863, 25.444], [7.124, 5.659, 19.381], [1.107, 9.117, 25.442], [9.855, 1.469, 23.432], [4.539, 5.598, 21.82], [7.662, 6.391, 15.81], [2.715, 2.756, 16.866], [3.458, 3.153, 20.844], [9.836, 3.538, 21.481], [7.539, 9.029, 20.122], [9.857, 7.969, 25.019], [9.859, 6.72, 23.434], [4.609, 6.673, 25.39], [6.357, 2.718, 25.018], [6.355, 1.468, 23.432], [1.107, 1.423, 25.385], [2.686, 1.299, 21.257], [8.106, 9.114, 25.443], [6.587, 0.302, 19.565], [6.355, 6.716, 23.435], [8.814, 6.64, 17.54], [9.858, 2.718, 25.018], [2.857, 7.97, 25.022], [1.368, 10.274, 21.66], [8.69, 7.536, 20.82], [1.108, 5.308, 23.919], [6.358, 9.44, 23.626], [4.608, 5.307, 23.917], [8.108, 1.422, 25.389], [1.964, 6.405, 18.071], [8.108, 5.305, 23.917], [2.856, 6.72, 23.438], [2.858, 2.718, 25.014], [8.109, 10.556, 23.915], [4.607, 3.864, 25.442], [4.178, 6.109, 13.219], [0.38, 8.883, 11.661], [4.673, 2.3, 15.399], [1.885, 8.604, 13.785], [4.876, 10.297, 17.975], [6.241, 5.463, 11.654], [7.012, 9.566, 14.567], [9.076, 1.888, 17.819], [1.176, 7.697, 16.604], [4.124, 8.152, 15.093], [10.984, 7.922, 21.512], [10.886, 6.378, 14.671], [6.304, 7.846, 16.681], [8.133, 4.94, 21.803], [0.005, 10.023, 14.29], [8.338, 3.197, 13.747], [7.289, 3.285, 18.316], [4.965, 10.454, 15.58], [10.128, 0.829, 19.723], [5.618, 3.329, 11.128], [3.741, 6.97, 17.38], [4.202, 8.152, 21.503], [6.466, 5.161, 16.829], [10.791, 7.256, 19.0]]}, "run_times": ["melt and quench of 2 cells with the learned potential PET-MAD, 64 runs (168 atoms): 3,206 to 5,577 s each on 4 vCPUs (AMD EPYC, Intel Xeon).", "r²SCAN relaxation, 128 runs (168 atoms): 98 to 1,326 s each on 16 vCPUs (AMD EPYC, Intel Xeon).", "HSE06 single point, 4 runs (168 atoms): 426 to 1,154 s each on 16 vCPUs (AMD EPYC, Intel Xeon)."]}